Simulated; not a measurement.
{"formula": "Mg2Cu3In3", "space_group": "P6_3/mcm", "property": "plasma frequency and Fermi velocity", "method": {"name": "r²SCAN", "program": "The DFT code and BoltzTraP2 26.3.1", "known_error": "In our tests on 28 metals, its plasma frequencies missed the measured ones by 13% in the median and were mostly too high, most of all in the magnets Fe and FeSn, at 1.7 and 2.6 times the measured."}, "notes": ["BoltzTraP2 interpolated the bands from 7425 irreducible k-points. The sums over the Fermi surface are at 300 K, without spin–orbit coupling. The plasma frequency is Drude's, unscreened. All electrons are taken to have one mean free path λ, which isn't calculated. Correlations that make electrons heavier are left out."], "structure": {"cell": {"a": 7.696, "c": 5.771}, "sites": [["Mg", "4d", "1/3", "2/3", 0], ["Cu", "6g", 0.3795, 0, 0.25], ["In", "6g", 0.7278, 0, 0.25]], "relaxed_in": "r²SCAN", "starting_structure": "a calculated one from the Alexandria database"}, "values": {"plasma_frequency_eV": 6.35, "rms_fermi_velocity_1e5_m_per_s": 9.96, "resistivity_times_mean_free_path_1e-16_ohm_m2": 12.8, "lowest_plasma_frequency_eV": 5.98, "highest_plasma_frequency_eV": 7.04, "resistivity_times_mean_free_path_along_best_axis_1e-16_ohm_m2": 11.1, "resistivity_times_mean_free_path_along_worst_axis_1e-16_ohm_m2": 13.9}, "ground_state": {"method": "r²SCAN", "program": "dft", "energy_above_hull_meV_per_atom": 88, "magnetic_order": "none"}, "notes_on_the_results": {"notes": ["The plasma frequency is 5.98 eV in the ab plane and 7.04 along c, with a root mean square of 6.35. On their own k-mesh, these sums have 0.29 states per eV and atom at the Fermi level.", "The resistivity times λ is 13.9 × 10⁻¹⁶ Ω m² in the ab plane and 11.1 along c, with a harmonic mean of 12.8."]}, "run_times": {"this_property": ["r²SCAN single point with band energies, 25 runs (16 atoms, 175 k-points): from 12 s (bands at 84 k-points) to 1.8 min (bands at 825 k-points) on 16 vCPUs (Intel Xeon), summing to 23 min.", "BoltzTraP2, band interpolation and Boltzmann transport, 6 runs (16 atoms): from 11 s (8 bands, 35 irreducible k-points) to 75 s (9 bands, 2,736 irreducible k-points) on 4 vCPUs (Intel Xeon), summing to 2.6 min.", "BoltzTraP2, band interpolation and Boltzmann transport (16 atoms, 9 bands, 7,425 irreducible k-points): 6.7 min on 32 vCPUs (AMD EPYC).", "Together these used 9.8 vCPU-hours."]}}